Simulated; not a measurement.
{"formula": "BaSr3Pd", "space_group": "Cmc2_1", "property": "one free layer's structure and bands, and the energy to peel it off the crystal", "method": {"name": "r²SCAN+rVV10", "program": "dft", "known_error": "In our tests its exfoliation energies lay within the wide scatter of measurements for three crystals and 35% under the one measurement for a fourth, and of gapless layers only graphene has been compared, whose work function it put 0.3 eV too low."}, "notes": ["The layer's values leave out spin–orbit coupling.", "The layer was relaxed with about 14 Å of vacuum between its images, keeping its symmetry, and wasn't tested for distortions or unstable vibrations. Its cell is converged to about 0.3% by its stress, with any steps made between relaxations in fixed cells.", "The space group and the ground state are the bulk crystal's, as are the sizes of the errors in the later notes, though their warnings about the method hold for the layer too."], "caution": "Some of these results are doubtful; see the notes after them.", "values": {"exfoliation_energy_meV_per_Å2": 47.5, "exfoliation_energy_meV_per_atom": 295, "layer_band_gap_eV": 0.0, "layer_work_function_eV": 2.47, "layer_magnetic_order": null, "layer_thickness_between_outermost_nuclei_Å": 5.17, "layer_strain_when_freed_percent": {"least": -1.2, "greatest": 2.6}, "layer_spacing_in_the_crystal_Å": 7.59, "shortest_contact_between_layers_Å": 4.42}, "structure": {"free_layer": {"layer_group_in_its_standard_setting": "pm2_1n", "cell": {"a": 7.115, "b": 8.839, "gamma": 90.0}, "columns": ["element", "x", "y", "height_Å"], "atoms": [["Ba", 0.5078, 0.5, -2.584], ["Ba", 0.0078, 0.0, 2.584], ["Sr", 0.4788, 0.0, -2.35], ["Sr", 0.9934, 0.2471, -1.121], ["Sr", 0.9934, 0.7529, -1.121], ["Sr", 0.4934, 0.2529, 1.121], ["Sr", 0.4934, 0.7471, 1.121], ["Sr", 0.9788, 0.5, 2.35], ["Pd", 0.7411, 0.5, -0.071], ["Pd", 0.2411, 0.0, 0.071]], "relaxed_in": "r²SCAN+rVV10"}, "bulk_crystal": {"cell": {"a": 8.618, "b": 15.171, "c": 7.2}, "sites": [["Ba", "4a", 0, 0.0843, 0], ["Sr", "4a", 0, 0.4156, 0.4681], ["Sr", "8b", 0.2473, 0.3287, 0.9849], ["Pd", "4a", 0, 0.2503, 0.2389]], "relaxed_in": "r²SCAN+rVV10", "starting_structure": "a calculated one from the Open Quantum Materials Database"}}, "ground_state": {"method": "r²SCAN+rVV10", "program": "dft", "energy_above_hull_meV_per_atom": 5, "magnetic_order": "ferromagnetic", "kind_of_order_is_decided_in_this_method": false}, "notes_on_the_results": {"notes": ["Those differ slightly, which adds to the error of any difference between the runs, and can by itself fail a check.", "The layer's bands touch or nearly do, so in this method any gap is under 0.05 eV.", "The crystal's moments died in the free layer, and its values are without them. But its runs passed through a lower state on the way, so it may well be magnetic, and no order is given.", "The shortest contact between the crystal's layers is Ba–Ba, which may be partly a chemical bond, unlike those in the van der Waals crystals of our tests.", "The remaining notes are on the crystal's structure and ground state.", "The magnetic order is undecided, since no order with opposed spins was tried. DFT often gives a metal weak moments that the real one lacks, so this one's may not be real."]}, "run_times": {"this_property": ["r²SCAN+rVV10 single point, 7 runs (10 atoms, 504 k-points, spin-polarised): 3.2 to 14 min each on 16 vCPUs (AMD EPYC), summing to 42 min.", "r²SCAN+rVV10 single point, 4 runs (10 atoms, 56 k-points, cell with vacuum): from 57 s to 20 min (spin-polarised) on 16 vCPUs (AMD EPYC), summing to 40 min.", "r²SCAN+rVV10 relaxation in a fixed cell, 5 runs (10 atoms, 56 k-points, cell with vacuum): from 1.8 min (3 steps) to 3.2 min (5 steps) on 16 vCPUs (AMD EPYC), summing to 11 min.", "r²SCAN+rVV10 single point with band energies (10 atoms, 56 k-points, bands at 66 k-points, cell with vacuum): 1.8 min on 16 vCPUs (AMD EPYC).", "Together these used 25 vCPU-hours."]}}